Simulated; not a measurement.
{"series": "Selective deposition: a molecule's loss from a layer of OctSH [1-octanethiol] on each surface, by H₂O [water]", "what_changes": "the surface", "about": "These values are gathered from the members' own records, and the series may have further members that aren't given here. A pair of members is compared in the methods that have both. The methods disagree on it if two put it in opposite orders, each by more than any stated margin, and it's otherwise too close to tell if one is within that margin. Signs are counted likewise. A percentage is null where the mean size is within the margin. Agreement between methods doesn't show that they're right.", "quantities": [{"quantity": "the energy of the fastest reaction's top, from the reactants, in eV", "methods_and_checks": ["Each member is the first loss from one small, full layer, of a molecule from its better-held half (or of the nearest pairs, for a disulfide). A molecule's going back as it came is left out of the losses by heat. Which sorts were searched depends on what lies near those molecules, such as a proton of the face's, so a difference between members may be their packings' doing. A lower path, or another reaction altogether, may exist. Plane-wave PAW DFT on slabs in the DFT code. Learned potentials proposed the structures, r²SCAN+rVV10 converged them, and any other method is a single point on those. Energies have no zero-point terms. The fastest of the searched reactions is taken for each member, by transition-state theory at 250 °C and 10 Pa, so its sort can change along the series. No rate can exceed the gas's collisions with a site. A star marks what is bound to the surface, and an amorphous face is one small patch, whose sites may not be typical. A product can fall back until its by-product leaves, or until a further step uses it up, which is assumed to take a second. An H atom that splits off an arriving molecule on a metal is assumed not to return. This method's transition states missed our check against measurements: r²SCAN+rVV10 put 18 of 19, mostly of small molecules on silicon and metals, lower against the gas than experiments do, and was off by 0.38 eV on average (76% of their mean size, or 3.7 decades in a rate at 250 °C), and rev-vdW-DF2 by 0.30 eV (59%). A second check judged r²SCAN+rVV10's mean errors by pass marks that we fixed beforehand. Its measurements are mostly of small molecules, and its desorptions mostly of weakly bound ones, near 200 K. The 55 free-energy barriers to desorption from metals were 22% off, mostly too high, which passes, but is no better than guessing one value for all (rev-vdW-DF2 was 30% off, mostly too low, and misses). Without Au and Ag r²SCAN+rVV10's error is 32%, which would miss. The 31 on bare oxides and graphite were 18% off, which passes (rev-vdW-DF2 was 29% off, and misses). The 20 prefactors of desorption were 1.5 decades off, mostly too high, which only just passes, but is no better than guessing one value for all. The 16 free-energy barriers to a first reaction on metals were 26% off, mostly too low, which misses (rev-vdW-DF2 was 26% off, mostly too low, and misses). The 14 free-energy barriers to a layer's decomposition on metals were 51% off, mostly too high, which misses, and is no better than guessing one value for all (rev-vdW-DF2 was 50% off, and misses). The worst was four times too high, in a perfect layer that left its fragments no free site, and 3 more layers gave no value. The 10 chances that a precursor reacts at a collision were 4.2 decades off, too high in 8, which misses, and is no better than guessing one value for all (rev-vdW-DF2 was 4.0 decades off, too high in 8, and misses). About half of those references are our estimates from the dose that saturates a face, whereas the calculation is for its best site. The 12 chances that H₂ or CH₄ reacts at a collision with a metal were 1.6 decades off, too high in 12, which passes (rev-vdW-DF2 was 1.0 decades off, too high in 10, and passes). The 43 full layers' densities were 27% off, which misses. On metals the outcome was right for 42 of 43 molecules that react on heating, and 18 of 27 that leave whole, which misses. Another 5 of its slowest cases hadn't ended. No rate was checked for a precursor of Mo, Ru or Hf, on a native oxide, or for any precursor on a layer. These are calculated steps on ideal slabs, and no forecast of whether or where a film grows, even where the methods agree. A rule that we built on such steps called 22 of 50 published cases of selective deposition rightly (44%), where always saying “no selectivity” gets 25."], "members": [{"member": "amorphous HfO₂ with 6.7 OH per nm²", "note": "C₈H₁₇S* + H₂O → OctSH + OH*. In r²SCAN+rVV10 its products lie 0.51 eV above that top, which can matter more to its rate. The layer is crowded, in that its weakest molecule gains 0.5 eV less than a lone one in r²SCAN+rVV10. Any one molecule's loss can relieve that, so a fast loss may only thin the layer. ", "r²SCAN+rVV10": -0.28, "rev-vdW-DF2": -0.15, "optB88-vdW": -0.22, "HSE06-D3(BJ)": -0.09, "ωB97M-V": -0.16}]}, {"quantity": "the fastest reaction's barrier from the bound molecule, in eV", "methods_and_checks": ["Each member is the first loss from one small, full layer, of a molecule from its better-held half (or of the nearest pairs, for a disulfide). A molecule's going back as it came is left out of the losses by heat. Which sorts were searched depends on what lies near those molecules, such as a proton of the face's, so a difference between members may be their packings' doing. A lower path, or another reaction altogether, may exist. Plane-wave PAW DFT on slabs in the DFT code. Learned potentials proposed the structures, r²SCAN+rVV10 converged them, and any other method is a single point on those. Energies have no zero-point terms. The fastest of the searched reactions is taken for each member, by transition-state theory at 250 °C and 10 Pa, so its sort can change along the series. No rate can exceed the gas's collisions with a site. A star marks what is bound to the surface, and an amorphous face is one small patch, whose sites may not be typical. A product can fall back until its by-product leaves, or until a further step uses it up, which is assumed to take a second. An H atom that splits off an arriving molecule on a metal is assumed not to return. This method's transition states missed our check against measurements: r²SCAN+rVV10 put 18 of 19, mostly of small molecules on silicon and metals, lower against the gas than experiments do, and was off by 0.38 eV on average (76% of their mean size, or 3.7 decades in a rate at 250 °C), and rev-vdW-DF2 by 0.30 eV (59%). A second check judged r²SCAN+rVV10's mean errors by pass marks that we fixed beforehand. Its measurements are mostly of small molecules, and its desorptions mostly of weakly bound ones, near 200 K. The 55 free-energy barriers to desorption from metals were 22% off, mostly too high, which passes, but is no better than guessing one value for all (rev-vdW-DF2 was 30% off, mostly too low, and misses). Without Au and Ag r²SCAN+rVV10's error is 32%, which would miss. The 31 on bare oxides and graphite were 18% off, which passes (rev-vdW-DF2 was 29% off, and misses). The 20 prefactors of desorption were 1.5 decades off, mostly too high, which only just passes, but is no better than guessing one value for all. The 16 free-energy barriers to a first reaction on metals were 26% off, mostly too low, which misses (rev-vdW-DF2 was 26% off, mostly too low, and misses). The 14 free-energy barriers to a layer's decomposition on metals were 51% off, mostly too high, which misses, and is no better than guessing one value for all (rev-vdW-DF2 was 50% off, and misses). The worst was four times too high, in a perfect layer that left its fragments no free site, and 3 more layers gave no value. The 10 chances that a precursor reacts at a collision were 4.2 decades off, too high in 8, which misses, and is no better than guessing one value for all (rev-vdW-DF2 was 4.0 decades off, too high in 8, and misses). About half of those references are our estimates from the dose that saturates a face, whereas the calculation is for its best site. The 12 chances that H₂ or CH₄ reacts at a collision with a metal were 1.6 decades off, too high in 12, which passes (rev-vdW-DF2 was 1.0 decades off, too high in 10, and passes). The 43 full layers' densities were 27% off, which misses. On metals the outcome was right for 42 of 43 molecules that react on heating, and 18 of 27 that leave whole, which misses. Another 5 of its slowest cases hadn't ended. No rate was checked for a precursor of Mo, Ru or Hf, on a native oxide, or for any precursor on a layer. These are calculated steps on ideal slabs, and no forecast of whether or where a film grows, even where the methods agree. A rule that we built on such steps called 22 of 50 published cases of selective deposition rightly (44%), where always saying “no selectivity” gets 25."], "members": [{"member": "amorphous HfO₂ with 6.7 OH per nm²", "note": "C₈H₁₇S* + H₂O → OctSH + OH*. In r²SCAN+rVV10 its products lie 0.51 eV above that top, which can matter more to its rate. The layer is crowded, in that its weakest molecule gains 0.5 eV less than a lone one in r²SCAN+rVV10. Any one molecule's loss can relieve that, so a fast loss may only thin the layer. ", "r²SCAN+rVV10": 0.86, "rev-vdW-DF2": 0.82, "optB88-vdW": 0.84, "HSE06-D3(BJ)": 0.91, "ωB97M-V": 1.0}]}, {"quantity": "the fastest reaction's effective free-energy barrier G at 250 °C and 10 Pa, in eV, such that its rate for a site is (kT/h) exp(−G/kT)", "methods_and_checks": ["Each member is the first loss from one small, full layer, of a molecule from its better-held half (or of the nearest pairs, for a disulfide). A molecule's going back as it came is left out of the losses by heat. Which sorts were searched depends on what lies near those molecules, such as a proton of the face's, so a difference between members may be their packings' doing. A lower path, or another reaction altogether, may exist. Plane-wave PAW DFT on slabs in the DFT code. Learned potentials proposed the structures, r²SCAN+rVV10 converged them, and any other method is a single point on those. Energies have no zero-point terms. The fastest of the searched reactions is taken for each member, by transition-state theory at 250 °C and 10 Pa, so its sort can change along the series. No rate can exceed the gas's collisions with a site. A star marks what is bound to the surface, and an amorphous face is one small patch, whose sites may not be typical. A product can fall back until its by-product leaves, or until a further step uses it up, which is assumed to take a second. An H atom that splits off an arriving molecule on a metal is assumed not to return. This method's transition states missed our check against measurements: r²SCAN+rVV10 put 18 of 19, mostly of small molecules on silicon and metals, lower against the gas than experiments do, and was off by 0.38 eV on average (76% of their mean size, or 3.7 decades in a rate at 250 °C), and rev-vdW-DF2 by 0.30 eV (59%). A second check judged r²SCAN+rVV10's mean errors by pass marks that we fixed beforehand. Its measurements are mostly of small molecules, and its desorptions mostly of weakly bound ones, near 200 K. The 55 free-energy barriers to desorption from metals were 22% off, mostly too high, which passes, but is no better than guessing one value for all (rev-vdW-DF2 was 30% off, mostly too low, and misses). Without Au and Ag r²SCAN+rVV10's error is 32%, which would miss. The 31 on bare oxides and graphite were 18% off, which passes (rev-vdW-DF2 was 29% off, and misses). The 20 prefactors of desorption were 1.5 decades off, mostly too high, which only just passes, but is no better than guessing one value for all. The 16 free-energy barriers to a first reaction on metals were 26% off, mostly too low, which misses (rev-vdW-DF2 was 26% off, mostly too low, and misses). The 14 free-energy barriers to a layer's decomposition on metals were 51% off, mostly too high, which misses, and is no better than guessing one value for all (rev-vdW-DF2 was 50% off, and misses). The worst was four times too high, in a perfect layer that left its fragments no free site, and 3 more layers gave no value. The 10 chances that a precursor reacts at a collision were 4.2 decades off, too high in 8, which misses, and is no better than guessing one value for all (rev-vdW-DF2 was 4.0 decades off, too high in 8, and misses). About half of those references are our estimates from the dose that saturates a face, whereas the calculation is for its best site. The 12 chances that H₂ or CH₄ reacts at a collision with a metal were 1.6 decades off, too high in 12, which passes (rev-vdW-DF2 was 1.0 decades off, too high in 10, and passes). The 43 full layers' densities were 27% off, which misses. On metals the outcome was right for 42 of 43 molecules that react on heating, and 18 of 27 that leave whole, which misses. Another 5 of its slowest cases hadn't ended. No rate was checked for a precursor of Mo, Ru or Hf, on a native oxide, or for any precursor on a layer. These are calculated steps on ideal slabs, and no forecast of whether or where a film grows, even where the methods agree. A rule that we built on such steps called 22 of 50 published cases of selective deposition rightly (44%), where always saying “no selectivity” gets 25."], "members": [{"member": "amorphous HfO₂ with 6.7 OH per nm²", "note": "C₈H₁₇S* + H₂O → OctSH + OH*. In r²SCAN+rVV10 its products lie 0.51 eV above that top, which can matter more to its rate. In r²SCAN+rVV10 that rate is 10^3.6 s⁻¹. The layer is crowded, in that its weakest molecule gains 0.5 eV less than a lone one in r²SCAN+rVV10. Any one molecule's loss can relieve that, so a fast loss may only thin the layer. ", "r²SCAN+rVV10": 0.97, "rev-vdW-DF2": 1.1, "optB88-vdW": 1.22, "HSE06-D3(BJ)": 1.16, "ωB97M-V": 1.13}]}]}